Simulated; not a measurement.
{"formula": "Ga2O3", "space_group": "R-3c", "property": "effective masses", "method": {"name": "r²SCAN without spin–orbit coupling or phonons, as the bare bands' conductivity masses, averaged over each edge's carriers at 300 K", "program": "The DFT code and BoltzTraP2 26.3.1", "known_error": "In our tests against HSE06 with spin–orbit coupling, r²SCAN's mean masses were 8% off for the electrons of 12 semiconductors and 13% off for the holes of nine, which were mostly too light."}, "notes": ["A carrier's mass is the harmonic mean over directions.", "The distance to the next band is the least at one k-point, among the states within 0.1 eV of the edge.", "Coordinates of k are in the reciprocal axes of the conventional cell.", "The remaining notes are on the crystal's structure and ground state.", "The measured crystal that matches it was made under high pressure, and may be only metastable at normal pressure.", "A real form can lie above another if it is made at high pressure or temperature. DFT can also misrank two forms, as r²SCAN puts rutile above anatase, and hcp Co above bcc.", "The gap in r²SCAN is typically 20 to 30% too narrow, by our tests."], "caution": "The crystal's structure or ground state is in some doubt; see the notes after the results.", "values": {"electron_mass_mₑ": 0.26, "electron_masses_by_direction_mₑ": {"in the ab plane": 0.26, "along c": 0.26}, "electron_density_of_states_mass_mₑ": 0.25, "effective_density_of_conduction_states_at_300_K_per_cm3": 3.2e+18, "conduction_bottom_at": "Γ", "distance_to_the_next_conduction_band_eV": 3.86, "hole_mass_mₑ": 1.9, "hole_masses_by_direction_mₑ": {"in the ab plane": 2.0, "along c": 1.9}, "hole_density_of_states_mass_mₑ": 6.9, "effective_density_of_valence_states_at_300_K_per_cm3": 4.5e+20, "valence_top_at": "near k = (0.17, 0.17, 0)", "distance_to_the_next_valence_band_eV": 0.06}, "measured": ["The measured electron mass is 0.316 mₑ, along c, from the infrared dielectric function, on a film (quoted by Hilfiker et al., arXiv:2101.06595, 2021).", "The measured electron mass is 0.316 mₑ, along c, the longitudinal mass, from the infrared dielectric function, on a film (quoted by Hilfiker et al., arXiv:2101.06595, 2021).", "The measured electron mass is 0.297 mₑ, in the basal plane, from the infrared dielectric function, on a film (quoted by Hilfiker et al., arXiv:2101.06595, 2021).", "The measured electron mass is 0.297 mₑ, in the basal plane, the transverse mass, from the infrared dielectric function, on a film (quoted by Hilfiker et al., arXiv:2101.06595, 2021).", "Measured on Ga2O3 (alpha (corundum, rhombohedral), R-3c): electron mass 0.297 m_e (film, in the basal plane, infrared ellipsometry).", "Measured on Ga2O3 (alpha (corundum, rhombohedral), R-3c): electron mass 0.316 m_e (film, along c, infrared ellipsometry)."], "structure": {"cell": {"a": 4.984, "c": 13.443}, "sites": [["Ga", "12c", 0, 0, 0.1446], ["O", "18e", 0.3036, 0, 0.25]], "relaxed_in": "r²SCAN", "starting_structure": "a measured one from the Crystallography Open Database"}, "ground_state": {"method": "r²SCAN", "program": "dft", "energy_above_hull_meV_per_atom": 18, "magnetic_order": "none"}, "notes_on_the_results": {"notes": ["The remaining notes are on the crystal's structure and ground state.", "The crystal lies 18 meV per atom above another structure of this formula, a measured one (COD 2004987) in space group C2/m."]}, "run_times": {"this_property": ["r²SCAN single point with band energies, 2 runs (10 atoms, 98 k-points): 7 s (bands at 63 k-points) and 17 s (bands at 72 k-points) on 4 vCPUs (Intel Xeon).", "r²SCAN single point with band energies, 4 runs (10 atoms, 98 k-points): from 3 s (bands at 281 k-points) to 9 s (bands at 320 k-points) on 16 vCPUs (AMD EPYC), summing to 26 s.", "BoltzTraP2, band interpolation and Boltzmann transport (10 atoms, 6 bands, 634 irreducible k-points): 50 s on 4 vCPUs (AMD EPYC).", "Together these used 12 vCPU-minutes."]}}